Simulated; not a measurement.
{"formula": "PbSn(PO4)2", "space_group": "P2_1/c", "property": "large polarons", "method": {"name": "r²SCAN, by Fröhlich's model and Feynman's solution of it, from the band masses, the Born charges and the vibrations at Γ", "program": "dft", "known_error": "In our tests on six simple semiconductors and halides, the electrons' coupling lay within 20% of the value that follows from measurements in five (listed by Devreese, arXiv:cond-mat/0004497) and was half of it in CuCl (whose measured phonon we took from memory), and holes, edges of d or f bands and compounds of Pb, Bi or Po weren't tested."}, "notes": ["Spin–orbit coupling is left out. Where an edge is made of the levels of Pb or Sn, other than s levels, it can change that carrier's mass severalfold, and the other values change with the mass.", "Masses are in electron masses, at the polar phonons' energy from each band edge, and α is the Fröhlich coupling. The model leaves out short-range forces, which can trap a carrier whatever its α.", "Here k is in the reciprocal vectors of the cell that is given.", "The remaining notes are on the crystal's structure and ground state.", "The gap in r²SCAN is typically 20 to 30% too narrow, by our tests.", "With spin–orbit coupling a gap in r²SCAN is usually too narrow, so it needn't be nearer the real one than the gap without."], "caution": "The crystal's structure or ground state is in some doubt; see the notes after the results.", "values": {"electron_frohlich_coupling": null, "electron_polaron_binding_meV": null, "electron_polaron_mass_m_e": null, "hole_frohlich_coupling": 9.2, "hole_polaron_binding_meV": null, "hole_polaron_mass_m_e": null, "mean_longitudinal_polar_phonon_meV": 42}, "structure": {"cell": {"a": 4.856, "b": 14.801, "c": 9.897, "beta": 116.52}, "sites": [["Pb", "4e", 0.1218, 0.0988, 0.4081], ["Sn", "4e", 0.1857, 0.1418, 0.9506], ["P", "4e", 0.1744, 0.7367, 0.8894], ["P", "4e", 0.4485, 0.5239, 0.7038], ["O", "4e", 0.021, 0.6787, 0.4173], ["O", "4e", 0.0681, 0.7336, 0.716], ["O", "4e", 0.1044, 0.5388, 0.662], ["O", "4e", 0.1081, 0.6502, 0.949], ["O", "4e", 0.3695, 0.0046, 0.627], ["O", "4e", 0.4316, 0.1091, 0.8387], ["O", "4e", 0.4698, 0.2486, 0.5365], ["O", "4e", 0.4798, 0.0617, 0.1227]], "relaxed_in": "r²SCAN", "starting_structure": "a calculated one from the Materials Project"}, "ground_state": {"method": "r²SCAN", "program": "dft", "energy_above_hull_meV_per_atom": 0, "magnetic_order": "none"}, "notes_on_the_results": {"notes": ["ε∞ is 3.25 and ε₀ is 12.6, and 1/ε∞ − 1/ε₀, as a mean over directions, is 0.227. The longitudinal polar modes that screen most lie between 11 and 145 meV. One mean stands for them only roughly.", "Electrons, at a point near k = (0.04, 0, 0.36): the conductivity mass is 1.7, and α uses ⟨√m⟩² = 1.9. Summed over the polar modes, α is 6.29, and with a mean phonon of 42 meV the length √(ħ/2mω) is 7.0 Å. The polaron is bound by 298 meV, and its mass is 18. With the band's anisotropy, the coupling adds to the polaron's mass, to first order, as α = 7.42 would in a round band. By direction and band, the masses run from about 0.91 to 5.1 or more, so one mass stands for them only roughly. The polaron's binding and mass are unsure, since so strongly coupled a carrier may well trap itself and hop, which a large polaron's model doesn't describe. None of these numbers for the electrons counts as a value, since in r²SCAN another valley, or a flat stretch of the band, lies within 0.05 eV of their edge, and the model leaves that out.", "Holes, at a point near k = (0.28, 0.08, −0.57): the conductivity mass is 3.8, and α uses ⟨√m⟩² = 3.9. Summed over the polar modes, α is 9.20, and with a mean phonon of 42 meV the length √(ħ/2mω) is 4.9 Å. The polaron is bound by 494 meV, and its mass is 350. With the band's anisotropy, the coupling adds to the polaron's mass, to first order, as α = 10.92 would in a round band. By direction and band, the masses run from about 1.7 to 11 or more, so one mass stands for them only roughly. The polaron's binding and mass count as no value, since so strongly coupled a carrier may well trap itself and hop, which a large polaron's model doesn't describe.", "Each band within 0.12 eV of an edge is calculated out to 0.4 Å⁻¹ from it, and interpolated smoothly between the calculated directions. The conductivity mass is from the carriers' mean squared speed in those bands, by Boltzmann's weights. Their kT is set to two fifths of the phonons' energy, so that a parabolic band's current would be carried at that energy.", "For the coupling and the range of masses, a band is taken as a parabola in each direction, which understates α and the polaron's mass where it flattens further out. Where it doesn't reach the phonons' energy, the parabola is fitted where it comes nearest to that, and is rough. In the coupling, a split-off band counts by its Boltzmann factor at 300 K, or is left out if it's over 0.04 eV away and flat in some direction. A polaron's mass is the conductivity mass times the factor that Feynman's whole solution gives for the ellipsoid that best fits its band.", "The remaining notes are on the crystal's structure and ground state.", "The ground state's band edges weren't searched for again with spin–orbit coupling, so its gap with that may be too wide."]}, "run_times": {"this_property": ["r²SCAN DFPT Γ-point phonons, permittivity and Born charges with their ground state (48 atoms, 16 k-points, further k-points of its own for the field's response): 3.7 min on 16 vCPUs (Intel Xeon).", "r²SCAN single point with band energies, 3 runs (48 atoms, 16 k-points): from 14 s (bands at 1 k-point) to 2.5 min (bands at 393 k-points) on 16 vCPUs (Intel Xeon), summing to 3.7 min.", "Together these used 2.0 vCPU-hours."]}}